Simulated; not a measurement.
{"formula": "NaSmSe2", "space_group": "R-3m", "property": "lattice thermal conductivity", "of": {"temperature_K": 300}, "method": {"name": "the phonons' Boltzmann equation with three-phonon, four-phonon and isotope scattering, and wave-like tunnelling between branches, on forces from r²SCAN+rVV10", "program": "Our DFT code, phono3py 4.13 and FourPhonon 1.3, with our own scripts for the force constants", "known_error": "In our test of r²SCAN near 300 K on 44 crystals that are bonded in three dimensions, it lay typically 13% above single crystals' measured values and 50% above polycrystals', and one in ten was off by a factor of 2."}, "notes": ["The crystal is taken as perfectly ordered, and any mixing of its elements on one kind of site, as in a solid solution, would usually lower the conductivity, and greatly if their masses differ widely.", "The conductivity is a mean over directions, for the perfect lattice as it is at 0 K, whether or not that survives to this temperature.", "The force constants were fitted to the forces in 108 randomly displaced supercells, with Born charges found by perturbation theory in our DFT code with r²SCAN.", "The strongest bonds set the cubic forces' share, which says little of a loosely held atom.", "The carriers' medians are weighted by the heat that each mode carries, and that of the free path needn't be the product of the other two. These medians follow whichever modes still carry the heat, so more scattering can raise them.", "The carriers' speed along a direction is only its part that way, and the figures that name no direction are of the mean.", "Branches are counted from the lowest at each wavevector.", "The phonons' mesh has 3,249 wavevectors, and a listed mode's share of the heat is that of all its equivalent wavevectors together. The modes nearest Γ also stand for the longer waves that the mesh misses, so their shares, and those of the lowest frequencies, depend on the mesh.", "Tunnelling between branches is in the conductivity, and is left out of the shares of the heat and of the medians.", "The 4f levels of Sm, which scatter phonons and hold heat in a real crystal, are left out.", "Wavevectors q are in the reciprocal axes of the conventional cell.", "Our tests of these vibrations against measurement had no crystal with a partly filled 4f shell in the core.", "The remaining notes are on the crystal's structure and ground state.", "Sm is calculated as trivalent, with its 4f electrons held in the core, so their moment and levels are left out. Its PAW file is pslibrary's, regenerated with an added f projector that was set by agreement with VASP.", "Sm's empty 4f level may really lie below the conduction band, and narrow the gap.", "The gap in r²SCAN+rVV10 is usually too narrow, unless a real 4f level lies inside it."], "values": {"conductivity_W_per_m_K": 3.6, "conductivity_by_axis_W_per_m_K": {"a": 4.6, "b": 4.6, "c": 1.6}, "isotopically_pure_conductivity_W_per_m_K": 3.7, "conductivity_in_100_nm_grains_W_per_m_K": 2.8, "conductivity_by_axis_within_one_100_nm_grain_W_per_m_K": {"a": 3.7, "b": 3.7, "c": 1.2}, "frequency_below_which_heat_is_carried_in_100_nm_grains_cm-1": {"50%": 70, "90%": 141}, "percent_of_heat_by_the_lowest_three_branches_in_100_nm_grains": 82, "lattice_thermal_diffusivity_mm2_per_s": 2.3, "isochoric_heat_capacity_MJ_per_m3_K": 1.53, "heat_carriers": {"median_free_path_nm": 19, "median_speed_km_per_s": 1.8, "median_lifetime_ps": 11, "percent_of_heat_capacity_that_carries_half_the_heat": 4.4}, "heat_carriers_along_the_best_direction": {"median_speed_km_per_s": 1.5, "median_lifetime_ps": 11, "percent_of_heat_capacity_that_carries_half_the_heat": 2.8}, "heat_carriers_along_the_worst_direction": {"median_speed_km_per_s": 1.1, "median_lifetime_ps": 12, "percent_of_heat_capacity_that_carries_half_the_heat": 0.92}, "frequency_below_which_heat_is_carried_cm-1": {"50%": 67, "90%": 136}, "percent_of_heat_by_frequency_cm-1": {"0 to 20": 7, "20 to 40": 16, "40 to 60": 20, "60 to 80": 25, "80 to 100": 17, "100 to 120": 2, "120 to 140": 5, "140 to 160": 4, "over 160": 4}, "percent_of_heat_by_branch": {"1": 17, "2": 33, "3": 35, "4": 2, "5": 2, "6": 2, "7 to 12": 9}, "modes_that_carry_the_most_heat": [{"branch": 3, "at": "q = (1/19, 0, 0)", "equivalent_wavevectors": 6, "frequency_cm-1": 21, "speed_km_per_s": 4.2, "lifetime_ps": 40, "percent_of_heat": 2.5}, {"branch": 1, "at": "q = (1/19, 0, 1/3)", "equivalent_wavevectors": 6, "frequency_cm-1": 15, "speed_km_per_s": 2.1, "lifetime_ps": 120, "percent_of_heat": 1.8}, {"branch": 2, "at": "q = (1/19, 0, 1/3)", "equivalent_wavevectors": 6, "frequency_cm-1": 16, "speed_km_per_s": 2.1, "lifetime_ps": 72, "percent_of_heat": 1.1}, {"branch": 2, "at": "q = (2/19, 0, 1/3)", "equivalent_wavevectors": 6, "frequency_cm-1": 25, "speed_km_per_s": 2.1, "lifetime_ps": 93, "percent_of_heat": 1.1}, {"branch": 2, "at": "q = (1/19, 0, 0)", "equivalent_wavevectors": 6, "frequency_cm-1": 12, "speed_km_per_s": 2.5, "lifetime_ps": 47, "percent_of_heat": 1.1}, {"branch": 1, "at": "q = (0, 1/19, 1/3)", "equivalent_wavevectors": 6, "frequency_cm-1": 16, "speed_km_per_s": 2.2, "lifetime_ps": 62, "percent_of_heat": 1.0}, {"branch": 3, "at": "q = (0, 0, 1/3)", "equivalent_wavevectors": 2, "frequency_cm-1": 18, "speed_km_per_s": 3.3, "lifetime_ps": 59, "percent_of_heat": 0.9}, {"branch": 3, "at": "q = (0, 1/19, 1/3)", "equivalent_wavevectors": 6, "frequency_cm-1": 26, "speed_km_per_s": 3.5, "lifetime_ps": 20, "percent_of_heat": 0.9}], "heat_capacity_weighted_anharmonic_linewidth_percent_of_frequency": 1.7, "cubic_forces_at_classical_thermal_displacements_percent_of_harmonic": 21, "four_phonon_percent_of_heat_carrying_phonons_scattering": 12, "tunnelling_percent_of_conductivity": 3}, "structure": {"cell": {"a": 4.191, "c": 20.617}, "sites": [["Na", "3a", 0, 0, 0], ["Sm", "3b", 0, 0, 0.5], ["Se", "6c", 0, 0, 0.2458]], "relaxed_in": "r²SCAN+rVV10", "starting_structure": "a calculated one from the Materials Project"}, "ground_state": {"method": "r²SCAN+rVV10", "program": "our DFT code", "energy_above_hull_meV_per_atom": 0, "magnetic_order_without_4f_moments": "none"}, "notes_on_the_results": {"notes": ["The conductivity would be 21% higher without four-phonon scattering, and unchanged in the relaxation-time approximation.", "Our own correction for the longest sound waves, which phono3py's mesh samples poorly, gives 4% of the conductivity.", "The grains' walls are taken to scatter every phonon. The conductivity in grains includes 0.11 W/(m K) of tunnelling, which was calculated again with the walls' scattering added to the modes' widths. The values by axis within one grain include tunnelling.", "Tunnelling isn't calculated again for the mean values without four-phonon scattering and with one isotope of each element, but is held at 0.11 W/(m K).", "By the fitted force constants, the lowest optical mode at Γ is 111 cm⁻¹, moving the atoms mostly perpendicular to c, with 46% of its kinetic energy on Sm, 34% on Na and 19% on Se; and the lowest mode of the waves that double the cell, at q = (0, 0, 3/2), is 36 cm⁻¹, moving the atoms mostly perpendicular to c, with 58% of its kinetic energy on Sm and 42% on Se. Under 40 cm⁻¹ the fit can be off by tens of cm⁻¹, and can hide a weak instability. A mode can be low because its atoms are heavy, so these shares needn't show which atom is held most loosely.", "A separate calculation of its harmonic spectrum, by frozen waves, found no imaginary mode at its own wavevectors.", "The remaining notes are on the crystal's structure and ground state.", "An estimate puts this formula's other structure higher. It rests on a stored DFT result in VASP's r²SCAN+rVV10, shifted by a fit to the scale of our DFT code's r²SCAN+rVV10. Only the shift depends on a structure that a learned potential relaxed."]}, "run_times": {"this_property": ["Drawing of randomly displaced supercells: 1 s on 4 vCPUs (AMD EPYC).", "Our DFT code, r²SCAN+rVV10 single point, 50 runs: from 8 s (32 atoms, 2×2×2 k-mesh) to 25 s (32 atoms, 24 k-points) on 16 vCPUs (AMD EPYC), summing to 11 min.", "Our DFT code, r²SCAN+rVV10 single point, 62 runs: from 9 s (16 atoms, 2×2×2 k-mesh) to 30 s (24 atoms, 12 k-points) on 4 vCPUs (AMD EPYC), summing to 21 min.", "Our DFT code, r²SCAN DFPT permittivity and Born charges with their ground state (4 atoms, 196 k-points, 256-point k-mesh for the field's response in a reduced basis, 1,944-point k-mesh for the sum of the electric susceptibility): 3.4 min on 4 vCPUs (AMD EPYC).", "phono3py and FourPhonon, phonon Boltzmann transport with three-phonon scattering and randomly sampled four-phonon processes, after a fit of force constants to given forces (4 atoms, 3,249 three-phonon q-points): 2.4 min on 16 vCPUs (Intel Xeon).", "Together these used 5.3 vCPU-hours."]}}